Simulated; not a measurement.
{"material": "A free film of polar orthorhombic (Pca2₁) HfO2 with (110) faces, 8 layers of cations thick, at its crystal's own lattice, with 1 × (O replaced by 2 F) on each face of the cell", "series": ["A free film of polar orthorhombic (Pca2₁) HfO2 with (110) faces, 8 layers of cations thick, at its crystal's own lattice, with both faces ended alike. What changes is the ending.", "A free film of HfO2 with faces that come from the fluorite cube's {110}, 8 layers of cations thick, at its crystal's own lattice, with 1 × (O replaced by 2 F) on each face of the cell. What changes is the phase and its face.", "A free film of a compound in the phase polar orthorhombic (Pca2₁) with (110) faces, 8 layers of cations thick, at its crystal's own lattice, with 1 × (O replaced by 2 F) on each face of the cell. What changes is the compound.", "A free film of polar orthorhombic (Pca2₁) HfO2 with (110) faces, 8 layers of cations thick, at its crystal's own lattice, with n × (O replaced by 2 F) on each face of the cell. What changes is the number n."], "method": "Plane-wave PAW DFT in VASP 6.6.1, with static nuclei and a 600 eV cutoff, on a neutral periodic film of Hf16O30F4 with 14 Å of vacuum and a dipole correction. It was cut from the crystal's r²SCAN+rVV10 structure (indexed on a cell of 5.225, 5.015 and 5.038 Å at 90.0°, 90.0° and 90.0°), with a face of 5.038 × 7.242 Å at 90.0°. Energies are on a 2×1 k-mesh that is shifted off Γ. Levels are on a 2×2 one with Γ, which can miss a band's edge, and so are HSE06's energies, as differences from r²SCAN+rVV10's. One-shot HSE06 is HSE06's energy and levels on r²SCAN+rVV10's orbitals, without self-consistency. There is no vibrational energy, substrate or electrode. The learned potential PET-MAD, with an electrostatic term of ours, relaxed 572 arrangements of a face on 2 cuts of the crystal, with the inside held, and then 42 whole films. With its steps, r²SCAN+rVV10 relaxed 1 structure. No larger cell was searched, and no other phase unless the film fell into it. Every atom was free, with no symmetry. The other functionals' values are single points on that structure and on its crystal's. By our own marks, a film keeps its phase if at most a twentieth of its middle layers' bonds break, as few are new, and as vectors they lie within 0.35 Å of the crystal's on average. A bond that moves by over 1.2 Å counts as broken.", "known_errors": ["We have no measured energy for this sort of ending.", "The crystals' ionisation energies in HSE06, one-shot or self-consistent, against 9 from photoemission on oxides and GaN: 7% off on average (our mark is 10%), and 3 are too large in size; the changes between them are 71% off (mark 50%), and 24 of 27 go the right way. This missed our marks.", "A search with twice the effort, from another seed, found a lower form, by over 0.02 J/m², in 3 of 34 films with an ending or moved ions that keep their phase. The largest gain was 0.09 J/m², or 8% of their mean surface energy.", "The records give the forms so found, but a film with no such start may have missed as much.", "In PBEsol, Quantum ESPRESSO's energies for each area differ from VASP's by 1.1% on average, in 82 of our bare films.", "On average over the 348 of our bare HfO2 films that had both, one-shot HSE06 differs from self-consistent HSE06 by 0.3% in the energy for each area, +0.05 eV (+0.6%) in the ionisation energy and +0.13 eV (+2.5%) in the gap.", "Another code, our DFT code, with its own PAW files, puts the polar, antipolar and tetragonal crystals' r²SCAN+rVV10 energies over the monoclinic's within 2.1 meV per cation of VASP's, and within 3.5%."], "thickness_at_the_crystal's_density_nm": 1.45, "r²SCAN+rVV10_phase": "Of the 78 bonds that its middle has as cut, it has broken 0, and it has made 0 new. As vectors they lie 0.07 Å from the crystal's. The coordination there is 6.8. So it keeps its phase.", "energies": {"about": "The film's energy over that of its crystal and the gases, for the area of its two faces, so it's their mean. The cell takes up 4 HF and gives off 2 H2O, as free molecules at 0 K.", "surface_energy_J_per_m2": {"r²SCAN+rVV10": 0.623, "r²SCAN": 0.387, "PBEsol": 0.383, "LDA": 0.505, "one-shot HSE06": 0.305, "HSE06": 0.301, "spread_as_percent_of_the_main_value": 52}, "the_compound's_usual_phase": "monoclinic (P2₁/c)", "the_film's_energy_over_that_phase's_crystal_and_the_gases_meV_per_cation": {"r²SCAN+rVV10": 222.2, "r²SCAN": 171.8, "PBEsol": 168.9, "LDA": 192.3, "one-shot HSE06": 158.8, "HSE06": 158.0}, "its_own_crystal's_part_of_that_meV_per_cation": {"r²SCAN+rVV10": 44.8, "r²SCAN": 61.7, "PBEsol": 60.0, "LDA": 48.6, "one-shot HSE06": 71.9, "HSE06": 72.4}, "coverage": "2.74 × (O replaced by 2 F) per nm²", "energy_of_the_change_from_the_bare_film_eV": {"for": "each (O replaced by 2 F)", "r²SCAN+rVV10": -3.303, "r²SCAN": -3.269, "PBEsol": -2.959, "LDA": -3.116, "one-shot HSE06": -3.112, "HSE06": -3.107, "methods_agree_on_the_sign": "yes"}}, "r²SCAN+rVV10_stress": {"about": "The film's stress beyond its crystal's, as the mean of its two faces. It's positive where a face would shrink, and x is along the cell's first axis.", "surface_stress_N_per_m": {"xx": -1.6, "yy": 1.22, "xy": -0.01}}, "r²SCAN+rVV10_polarisation": {"cations'_mean_shift_against_the_anions_along_x_y_and_the_normal_A": {"in_the_crystal": [-0.287, 0.0, 0.0], "in_the_film's_middle": [-0.272, 0.0, 0.0]}, "about_that_shift": "The film's is the crystal's, plus the mean change in each middle cation's offset from the centre of the 8 anions that are its nearest in the unstrained crystal.", "that_shift_in_the_middle_along_the_crystal's_as_percent_of_it": 95}, "levels_eV": {"the_top's_vacuum_over_the_bottom's": {"r²SCAN+rVV10": 0.0, "r²SCAN": 0.0, "PBEsol": 0.01, "LDA": 0.01, "HSE06": 0.0}, "about_the_edges": "Against the vacuum beside each face. The film's own edges are its last filled and first empty levels, wherever in the film they lie. The crystal's edges are those of the bulk, placed by the mean potential at the middle layers' cations, so they leave out surface states and confinement.", "the_film's_own_edges": {"r²SCAN+rVV10": {"top": {"ionisation_energy": 8.15, "electron_affinity": 3.39}, "bottom": {"ionisation_energy": 8.15, "electron_affinity": 3.39}, "gap": 4.76}, "one-shot HSE06": {"top": {"ionisation_energy": 8.91, "electron_affinity": 2.89}, "bottom": {"ionisation_energy": 8.91, "electron_affinity": 2.89}, "gap": 6.02}, "HSE06": {"top": {"ionisation_energy": 8.95, "electron_affinity": 3.03}, "bottom": {"ionisation_energy": 8.95, "electron_affinity": 3.03}, "gap": 5.92}}, "the_crystal's_edges": {"r²SCAN+rVV10": {"top": {"ionisation_energy": 8.39, "electron_affinity": 3.39}, "bottom": {"ionisation_energy": 8.4, "electron_affinity": 3.39}, "gap": 5.01}, "one-shot HSE06": {"top": {"ionisation_energy": 9.15, "electron_affinity": 2.88}, "bottom": {"ionisation_energy": 9.15, "electron_affinity": 2.88}, "gap": 6.27}, "HSE06": {"top": {"ionisation_energy": 9.2, "electron_affinity": 3.02}, "bottom": {"ionisation_energy": 9.2, "electron_affinity": 3.03}, "gap": 6.18}}, "change_in_the_crystal's_ionisation_energy_from_the_bare_film_as_the_faces'_mean": {"r²SCAN+rVV10": 2.15, "one-shot HSE06": 2.16, "HSE06": 2.28, "methods_agree_on_the_sign": "yes"}}, "r²SCAN+rVV10_structure": {"about": "Coordinations are Hoppe's effective ones, with their weighted bond lengths. An anion's charge is Bader's, with its hydrogens'. A face's anions are those down to 1.2 Å under its outer layer of cations.", "space_group_within_0.05_A": "P2_1", "its_cut_leaves_two_like_faces": true, "the_crystal": {"coordination": 6.8, "bond_A": 2.131, "bader_charge_e": 2.66, "anions": ["4 O on 3 cations at 2.10 Å, -1.32 e", "4 O on 4 cations at 2.17 Å, -1.34 e"]}, "layers_of_cations_from_the_top": {"coordination": [5.8, 6.6, 6.8, 6.8, 6.8, 6.8, 6.6, 5.8], "bond_A": [2.071, 2.122, 2.125, 2.129, 2.129, 2.125, 2.122, 2.071], "bader_charge_e": [2.66, 2.67, 2.66, 2.66, 2.66, 2.66, 2.67, 2.66]}, "spacings_between_them_A": [1.466, 2.108, 1.548, 2.064, 1.547, 2.108, 1.465], "their_changes_from_the_crystal's_percent": [-6.7, 3.0, -1.5, 0.8, -1.5, 3.0, -6.7], "each_face's_anions_and_any_foreign_ones_inside": {"top": ["1 F on 1 cation at 1.91 Å, -0.70 e", "1 F on 2 cations at 2.17 Å, -0.77 e", "4 O on 3 cations at 2.09 Å, -1.29 e"], "bottom": ["1 F on 1 cation at 1.91 Å, -0.70 e", "1 F on 2 cations at 2.17 Å, -0.77 e", "4 O on 3 cations at 2.09 Å, -1.29 e"]}, "cell_A": [[5.038, 0.0, 0.0], [0.0, 7.242, 0.0], [0.0, 0.0, 30.3]], "fractional_positions": {"F": "0.7749 0.8154 0.7685; 0.0874 0.1395 0.7158; 0.5877 0.1085 0.2842; 0.2769 0.4325 0.2315", "O": "0.5045 0.5093 0.7138; 0.9876 0.5078 0.7070; 0.5884 0.0176 0.6937; 0.0956 0.8096 0.6740; 0.4960 0.3037 0.6437; 0.5841 0.7009 0.6435; 0.9962 0.2732 0.6432; 0.4976 0.0070 0.5965; 0.0993 0.6061 0.5960; 0.9990 0.9843 0.5920; 0.6075 0.4885 0.5669; 0.1100 0.2810 0.5522; 0.4964 0.7822 0.5272; 0.6100 0.1575 0.5242; 0.9963 0.7648 0.5228; 0.4964 0.4831 0.4772; 0.1101 0.0903 0.4758; 0.9964 0.4657 0.4728; 0.6102 0.9669 0.4477; 0.1074 0.7594 0.4330; 0.4992 0.2635 0.4080; 0.5994 0.6418 0.4040; 0.9976 0.2409 0.4035; 0.4965 0.9747 0.3568; 0.0842 0.5468 0.3565; 0.9963 0.9442 0.3563; 0.5961 0.4383 0.3259; 0.0883 0.2303 0.3062; 0.4879 0.7400 0.2930; 0.0048 0.7386 0.2862", "Hf": "0.7490 0.7430 0.7081; 0.7426 0.2869 0.6981; 0.2499 0.5361 0.6574; 0.2584 0.0435 0.6520; 0.7498 0.2391 0.5865; 0.7466 0.7558 0.5837; 0.2465 0.0118 0.5360; 0.2455 0.5310 0.5321; 0.7456 0.7168 0.4679; 0.7464 0.2360 0.4640; 0.2469 0.4920 0.4163; 0.2499 0.0088 0.4135; 0.7588 0.2044 0.3480; 0.7501 0.7118 0.3426; 0.2431 0.9609 0.3019; 0.2493 0.5047 0.2919"}}, "run_times": ["a crystal's r²SCAN+rVV10 relaxation in VASP, with steps from PET-MAD (12 atoms): 430 s on 8 vCPUs (AMD EPYC).", "a search of the faces with the learned potential PET-MAD, 7 runs (48 to 50 atoms): 105 to 233 s each on 16 vCPUs (AMD EPYC, Intel Xeon).", "a film's r²SCAN+rVV10 relaxation in VASP, with steps from PET-MAD, 2 runs (48 to 50 atoms): 411 to 416 s each on 16 vCPUs (AMD EPYC, Intel Xeon).", "relaxations with the learned potential PET-MAD, 6 runs (48 to 50 atoms): 25 to 71 s each on 8 vCPUs (AMD EPYC, Intel Xeon).", "a film's single points in VASP, in r²SCAN+rVV10, r²SCAN, PBEsol and the LDA, with Bader's charges by critic2, 2 runs (48 to 50 atoms): 598 to 1,171 s each on 16 vCPUs (AMD EPYC, Intel Xeon).", "a film's one-shot HSE06 single point in VASP, after one in r²SCAN+rVV10, 2 runs (48 to 50 atoms): 619 to 881 s each on 16 vCPUs (AMD EPYC).", "a film's HSE06 single point in VASP, after one in r²SCAN+rVV10, 2 runs (48 to 50 atoms): 3,309 to 4,530 s each on 32 vCPUs (AMD EPYC, Intel Xeon).", "a crystal's single points in VASP, in r²SCAN+rVV10, r²SCAN, PBEsol and the LDA, with Bader's charges by critic2, 2 runs (12 atoms): 138 to 257 s each on 8 vCPUs (AMD EPYC, Intel Xeon).", "a crystal's one-shot HSE06 single point in VASP, after one in r²SCAN+rVV10, 3 runs (12 atoms): 124 to 135 s each on 8 vCPUs (AMD EPYC, Intel Xeon).", "a crystal's HSE06 single point in VASP, after one in r²SCAN+rVV10, 3 runs (12 atoms): 583 to 1,012 s each on 32 vCPUs (AMD EPYC).", "a crystal's r²SCAN+rVV10 relaxation in VASP, with steps from PET-MAD (12 atoms): 473 s on 16 vCPUs (AMD EPYC).", "a crystal's single points in VASP, in r²SCAN+rVV10, r²SCAN, PBEsol and the LDA, with Bader's charges by critic2 (12 atoms): 176 s on 16 vCPUs (AMD EPYC).", "a molecule's r²SCAN+rVV10 relaxation in VASP, and its single points in the other functionals, 2 runs (2 to 3 atoms): 457 to 496 s each on 16 vCPUs (AMD EPYC)."]}